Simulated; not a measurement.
{"formula": "Cd5TeS4", "space_group": "I-4m2", "property": "electronic permittivity and Born charges", "method": {"name": "HSE06 perturbation theory, with the ions held, on the structure from r²SCAN+rVV10", "program": "dft", "known_error": "In our tests of HSE06 on 19 crystals without moments, the electronic permittivity was typically 2% from the measured one, and at worst 35% too low."}, "notes": ["Those differ slightly, which adds to the error of any difference between the runs, and can by itself fail a check.", "The structure's stability wasn't tested in HSE06.", "The values leave out spin–orbit coupling.", "The remaining notes are on the crystal's structure and ground state.", "Without spin–orbit coupling, a narrow gap in r²SCAN+rVV10 of a compound of Sb, Te, Hg or Tl can be too wide as well as too narrow.", "With spin–orbit coupling a gap in r²SCAN+rVV10 is usually too narrow, so it needn't be nearer the real one than the gap without."], "caution": "Some of these results are doubtful; see the notes after them.", "values": {"electronic_permittivity": null, "refractive_index": null, "principal_refractive_indices": null, "birefringence": null, "reflectance_below_the_gap": null, "electronic_polarisability_Å3_per_formula_unit": null, "electronic_permittivity_tensor": null, "born_charges_e": null}, "structure": {"cell": {"a": 4.256, "c": 29.538}, "sites": [["Cd", "2a", 0, 0, 0], ["Cd", "4e", 0, 0, 0.1896], ["Cd", "4e", 0, 0, 0.4056], ["Te", "2c", 0, 0.5, 0.25], ["S", "4f", 0, 0.5, 0.0472], ["S", "4f", 0, 0.5, 0.6418]], "relaxed_in": "r²SCAN+rVV10", "starting_structure": "a calculated one from the Materials Project"}, "ground_state": {"method": "r²SCAN+rVV10", "program": "dft", "energy_above_hull_meV_per_atom": 23, "magnetic_order": "none"}, "notes_on_the_results": {"notes": ["The numbers that follow are only as calculated, and are too unsure to count as results. The response to a field didn't converge with the k-points of our usual mesh, and a run on a finer one gave no result.", "Electronic permittivity ε∞, with the ions held: 5.46 in the plane of a and b and 5.35 along c, with a mean of 5.42. Well below the gap and above the vibrations, the mean gives a refractive index of 2.328, and the birefringence is 0.022, with the lower index for a field along c.", "Born charges in e, as means over directions: Cd1 +2.26, Cd2 +2.12, Cd3 +2.26, Te −1.80, S1 −2.27, S2 −2.33.", "Where the gap without exact exchange is narrow or closed, as it is here, HSE06's electronic permittivity can be far off.", "The remaining notes are on the crystal's structure and ground state.", "Learned potentials relaxed some other structures of this formula and put them higher, and DFT didn't calculate them, so one may still be lower."]}, "run_times": {"this_property": ["HSE06 single point (10 atoms, 25 k-points): 26 s on 16 vCPUs (AMD EPYC).", "HSE06 DFPT permittivity and Born charges with their ground state (10 atoms, 25 k-points): 8.7 min on 16 vCPUs (AMD EPYC).", "r²SCAN DFPT permittivity and Born charges with their ground state (10 atoms, 25 k-points): 1.7 min on 4 vCPUs (AMD EPYC).", "r²SCAN DFPT permittivity and Born charges with their ground state (10 atoms, 100 k-points, 675-point k-mesh for the density and further k-points of its own for the field's response): 73 s on 16 vCPUs (AMD EPYC).", "HSE06 DFPT permittivity and Born charges with their ground state, unfinished (10 atoms, 144 k-points): 10 h on 32 vCPUs (AMD EPYC).", "Together these used 323 vCPU-hours."]}}